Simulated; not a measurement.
{"formula": "SrGaAl3", "space_group": "I4mm", "property": "orbital make-up of the electronic states", "method": {"name": "r²SCAN, with Löwdin's projections of the states", "program": "our DFT code", "known_error": "In our tests on 61 crystals, our DFT code and VASP agreed within 0.05 eV on a centre and 1 point on a share nine times in ten, but another choice of orbitals often changes a share by 10 to 60% of itself, and typically moves a centre by 0.1 eV, or by 0.3 for an early metal's d and 0.7 for a metal's p."}, "notes": ["Our DFT code projects the states on free atoms' orbitals, made orthogonal by Löwdin's method, and our own script averages over energy, so counts and shares are approximate.", "A shell's centre is the mean energy of the middle 80% of its filled states, over all its element's atoms, and its marks are the means around their 10% and 90% points. Its count includes its share of the bonds, so a formally empty shell has one too.", "Energies are from the Fermi level, and states are counted down to −17 eV. A shell may have gaps between its marks, so its centre is a mean and needn't be a level. Weight in a distant band can pull a mark far out, and the centre too.", "Densities of states are of both spins, and are converged to about 5%, except beside narrow peaks and in dips. Those at the Fermi level are averaged over about 0.1 eV, so beside a steep edge they take in its tail.", "The rest of the states lies in shells that aren't named, such as most elements' outer s, or in no orbital, as between the atoms. Most metals' empty p shells aren't projected on, so their neighbours' counts and shares take in part of that weight.", "The empty d shell of Sr is projected on for the shares, and not for the counts.", "The d shell of Sr is wide enough to take in part of the neighbours' states, so its weight at the Fermi level can be too high."], "structure": {"cell": {"a": 4.404, "c": 11.095}, "sites": [["Sr", "2a", 0, 0, 0], ["Ga", "2a", 0, 0, 0.3866], ["Al", "2a", 0, 0, 0.6179], ["Al", "4b", 0, 0.5, 0.254]], "relaxed_in": "r²SCAN", "starting_structure": "a calculated one from the Alexandria database"}, "values": {"filled_shells": {"Ga 4s": {"electrons_per_atom": 1.1, "centre_eV": -7.13, "lower_mark_eV": -9.4, "upper_mark_eV": -3.0}, "Ga 4p": {"electrons_per_atom": 2.6, "centre_eV": -3.08, "lower_mark_eV": -6.5, "upper_mark_eV": -0.9}, "Al 3p": {"electrons_per_atom": 2.3, "centre_eV": -3.43, "lower_mark_eV": -7.7, "upper_mark_eV": -1.0}}, "states_at_the_fermi_level_per_eV_per_atom": 0.27, "mean_states_per_eV_per_atom_in_ranges_from_the_fermi_level": {"−1.5 to 0 eV": 0.29, "−0.3 to 0 eV": 0.22, "0 to 0.3 eV": 0.24, "0 to 1.5 eV": 0.38}, "shares_at_the_fermi_level_percent": {"Al 3p": 40, "Sr 4d": 16, "Ga 4p": 16, "Ga 4s": 5, "the rest": 23}, "states_at_the_fermi_level_per_eV_per_atom_of_its_element": {"Sr 4d": 0.22, "Ga 4s": 0.063, "Ga 4p": 0.21, "Al 3p": 0.18}}, "ground_state": {"method": "r²SCAN", "program": "our DFT code", "energy_above_hull_meV_per_atom": 0, "magnetic_order": "none"}, "notes_on_the_results": {"notes": ["Within 1.5 eV of the Fermi level the density of states, per eV and atom and averaged over about 0.1 eV, is highest (0.52) at +0.60 eV. Within 1.5 eV of the Fermi level it is lowest (0.18) at −0.55 eV."]}, "run_times": {"this_property": ["Our DFT code, r²SCAN single point with density of states, 2 runs (5 atoms, 9×9×9 k-mesh, 16×16×16 k-mesh for the density of states): 41 s each on 4 vCPUs (AMD EPYC).", "Of these, the runs added for the analysis of the shells (methods run: r²SCAN) used 2.7 vCPU-minutes.", "Of these, the runs added for the analysis of the Fermi level (methods run: r²SCAN) used 2.7 vCPU-minutes.", "A calculation may also rest on runs that weren't added for it."]}}